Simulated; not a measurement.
{"material": "amorphous As₃₉Se₆₁", "family": "infrared chalcogenide glasses", "design": {"base": "Se", "second": "As", "second_percent": 39, "third": null, "third_percent": 0, "fourth": null, "fourth_percent": 0}, "nominal_atomic_percent": {"As": 39.0, "Se": 61.0}, "method": "One cell of this glass, which learned potentials quenched from the melt and DFT then relaxed. One cell's values scatter about the glass's. The melts were cooled under a load, which was chosen to bring six trial glasses near their measured densities. So fast a quench leaves more disorder than a real glass has, and the composition may really crystallise or unmix. VASP then calculated the cells in r²SCAN+rVV10 at one k-point, without spin. A cell counts as relaxed if no force is over 0.15 eV/Å. A learned potential proposes how the ions follow a strain or a field, and directions in which it slides are pinned. That can leave one cell's modulus a fifth too high. The moduli are Voigt's averages, an upper bound. Neighbours are counted within 0.4 Å of the sum of their covalent radii but not across four-membered rings, and their means are over the atoms. The mean bond length averages each kind of bond's median. The formation energy is from the elements' crystals and molecules, whose runs had their own cutoff and k-meshes, with no correction. The electrons' responses are plain r²SCAN's. The spectrum is of independent electrons on a finer mesh, with the empty bands raised by HSE06's shift. Tauc's line is fitted where α is 100,000 to 400,000 per cm. The index is at 1550 nm, from that spectrum alone. The index leaves out the defects' absorption, below the Tauc gap or under 0.25 eV in r²SCAN. A nearly gapless cell's index can be a fifth from the others'.", "check_against_measurements": {"summary": "Against measurements on chalcogenide films and glasses, this method's mean error, and its root-mean-square error in a change, were: density 3% low and 4% (32 cases, and 1 with no value); Young's modulus 14% low and 20% (32 cases); index 7% high and 11% (18 cases); dielectric constant κ 4% high and 24% (8 cases, and 2 with no value); Tauc gap 22% low and 29% (27 cases). Over amorphous materials of all sorts, they were 1% high and 2% for 50 bond lengths, and 1% high and 13% for 53 coordination numbers. Between like materials the Tauc gap did no better than predicting no change. There were too few cases to judge dielectric constant κ. No formation energy or thermal conductivity was compared.", "properties": {"density": {"bar": "met", "least_change_taken_as_resolved": "10%"}, "Young's modulus": {"bar": "missed, with an error in a change of 20%, against a bar of 13% and 44% for predicting no change", "least_change_taken_as_resolved": "22%"}, "refractive index": {"bar": "missed, with an error in a change of 11%, against a bar of 3.5% and 22% for predicting no change", "least_change_taken_as_resolved": "13%"}, "mean bond length": {"bar": "missed, with an error in a change of 2.7% among films, against a bar of 2% and 22% for predicting no change", "least_change_taken_as_resolved": "4%"}, "mean coordination number": {"bar": "missed, with an error in a change of 13% (15% among films), against a bar of 10% and 69% for predicting no change", "least_change_taken_as_resolved": "17%"}}, "failed": {"Tauc gap, between like materials": "an error in a change of 29%, against a bar of 9% and 24% for predicting no change"}}, "atoms_in_the_cell": {"As": 40, "Se": 62}, "density_g_per_cm3": 4.359, "youngs_modulus_gpa": 13.74, "mean_coordination": 2.392, "mean_bond_length_angstrom": 2.427, "formation_energy_ev_per_atom": -0.041, "static_dielectric_constant": 11.183, "refractive_index": 2.818, "tauc_gap_ev": 1.602, "bulk_modulus_gpa": 12.987, "shear_modulus_gpa": 5.19, "electronic_dielectric_constant": 7.552, "hse06_gap_between_levels_at_gamma_ev": 1.513, "failures": [], "structure_from_the_learned_potential": {"cubic_cell_side_angstrom": 14.371, "positions_angstrom": {"As": [[6.313, 6.49, 5.821], [7.973, 13.18, 7.583], [12.425, 12.23, 6.092], [12.322, 12.876, 2.745], [7.095, 9.338, 3.276], [5.464, 13.112, 7.428], [0.742, 4.012, 0.735], [13.794, 6.5, 9.049], [3.524, 8.796, 1.69], [9.543, 11.027, 0.789], [2.159, 5.835, 3.399], [6.514, 3.947, 2.202], [2.327, 2.123, 4.841], [8.478, 1.335, 13.042], [7.985, 0.667, 2.294], [5.136, 13.582, 3.645], [1.633, 13.42, 3.509], [14.177, 13.61, 11.289], [11.21, 7.538, 11.333], [9.407, 4.233, 3.815], [1.877, 8.779, 10.612], [6.827, 3.555, 11.568], [1.657, 0.263, 7.573], [2.152, 10.824, 13.753], [5.077, 10.114, 11.702], [0.422, 11.256, 8.746], [9.509, 1.698, 6.111], [13.641, 0.712, 0.118], [12.859, 6.92, 1.355], [5.375, 6.526, 11.758], [6.712, 13.203, 12.072], [7.698, 9.392, 8.055], [12.174, 5.416, 4.766], [0.106, 3.617, 7.603], [12.196, 10.674, 12.718], [2.127, 1.983, 12.3], [13.764, 8.422, 4.793], [8.189, 7.933, 13.451], [9.092, 4.447, 11.007], [11.295, 2.258, 9.18]], "Se": [[0.131, 6.112, 14.138], [7.415, 7.701, 11.15], [11.065, 0.511, 7.554], [4.499, 1.587, 12.563], [4.142, 9.105, 9.741], [12.84, 12.532, 9.556], [3.485, 12.426, 2.301], [11.728, 10.979, 4.13], [6.058, 1.734, 1.329], [0.268, 1.607, 9.014], [2.745, 3.819, 13.729], [8.884, 14.008, 11.376], [12.078, 3.952, 7.627], [2.203, 12.931, 9.172], [8.241, 5.921, 7.187], [7.197, 3.486, 4.51], [5.449, 4.84, 10.048], [9.212, 9.051, 2.122], [5.782, 9.468, 1.211], [10.188, 6.61, 13.362], [13.09, 8.487, 12.514], [3.608, 4.117, 4.42], [12.889, 14.17, 4.739], [7.318, 6.966, 3.651], [8.428, 14.055, 5.382], [3.857, 6.432, 1.745], [0.036, 2.741, 5.342], [3.481, 1.755, 8.149], [9.615, 0.302, 0.528], [12.981, 8.608, 8.754], [12.543, 4.765, 2.463], [5.823, 8.648, 6.69], [0.237, 8.181, 2.519], [5.286, 1.065, 6.769], [8.829, 4.148, 1.49], [0.193, 11.314, 12.167], [1.537, 0.158, 13.825], [9.438, 7.921, 7.295], [11.499, 7.696, 4.401], [3.598, 12.004, 12.272], [8.957, 10.208, 12.952], [13.527, 2.941, 13.635], [6.939, 12.853, 2.172], [9.001, 2.975, 9.073], [3.089, 7.319, 5.106], [12.287, 14.173, 12.667], [5.023, 11.925, 5.383], [14.349, 6.16, 5.536], [12.42, 5.561, 10.92], [6.359, 5.02, 13.427], [0.184, 12.297, 1.964], [10.171, 2.973, 12.584], [0.349, 11.532, 6.355], [6.645, 11.472, 10.431], [11.947, 10.539, 0.761], [5.285, 0.281, 10.753], [1.716, 6.498, 10.165], [10.686, 2.149, 4.054], [2.46, 8.58, 12.999], [8.691, 11.069, 6.649], [3.122, 9.406, 4.02], [1.803, 1.331, 2.618]]}}, "structure_relaxed_by_dft": {"cubic_cell_side_angstrom": 14.434, "positions_angstrom": {"As": [[6.385, 6.459, 5.928], [8.043, 13.288, 7.622], [12.497, 12.168, 6.132], [12.501, 12.788, 2.755], [7.357, 9.291, 3.468], [5.523, 13.169, 7.552], [0.589, 4.128, 0.559], [13.325, 7.366, 8.535], [3.944, 8.902, 1.592], [9.684, 10.933, 0.941], [2.201, 5.851, 3.168], [6.514, 3.966, 2.202], [2.447, 2.143, 4.899], [8.438, 1.385, 13.166], [8.01, 0.726, 2.333], [5.212, 13.666, 3.734], [1.691, 13.528, 3.545], [14.211, 13.646, 11.401], [11.068, 8.054, 11.402], [9.521, 4.206, 3.77], [1.947, 9.22, 10.779], [6.792, 3.412, 11.328], [1.695, 0.114, 7.949], [2.354, 10.049, 14.229], [5.267, 9.846, 11.947], [14.369, 11.072, 8.997], [9.724, 1.788, 6.107], [13.678, 0.654, 0.161], [12.731, 6.899, 1.349], [5.47, 6.442, 11.8], [6.653, 13.182, 12.368], [7.695, 9.511, 7.985], [12.381, 5.236, 4.739], [0.372, 3.547, 7.777], [12.34, 10.97, 12.776], [2.107, 1.987, 12.424], [14.1, 8.255, 4.659], [8.277, 7.855, 13.588], [9.069, 4.397, 10.973], [11.45, 2.257, 9.217]], "Se": [[14.022, 6.068, 13.922], [7.515, 7.714, 11.264], [11.32, 0.603, 7.482], [4.487, 1.596, 12.601], [4.21, 8.998, 9.914], [12.712, 12.675, 9.757], [3.568, 12.581, 2.322], [11.947, 10.888, 4.14], [6.065, 1.752, 1.36], [0.303, 1.626, 9.266], [2.644, 4.008, 13.667], [8.71, 14.122, 11.478], [12.441, 4.064, 7.885], [2.043, 12.889, 9.594], [8.377, 6.058, 7.27], [7.27, 3.523, 4.479], [5.506, 4.936, 9.934], [9.418, 8.916, 2.241], [6.155, 9.645, 1.312], [10.364, 6.706, 13.3], [13.174, 8.772, 12.264], [3.611, 4.193, 4.423], [13.03, 14.085, 4.76], [7.371, 6.92, 3.745], [8.433, 14.274, 5.47], [3.997, 6.567, 1.441], [0.168, 2.629, 5.545], [3.529, 1.691, 8.426], [9.625, 0.326, 0.533], [12.335, 9.511, 8.571], [12.487, 4.69, 2.368], [5.8, 8.632, 6.696], [0.274, 8.029, 2.306], [5.308, 1.055, 6.976], [8.839, 4.227, 1.47], [0.2, 11.634, 12.75], [1.567, 0.206, 13.992], [9.427, 8.118, 7.096], [11.789, 7.576, 4.554], [3.691, 11.513, 12.884], [8.892, 10.188, 13.206], [13.521, 2.847, 13.636], [7.019, 12.939, 2.282], [9.196, 3.048, 8.943], [3.158, 7.387, 4.798], [12.252, 14.23, 12.813], [5.02, 12.031, 5.494], [0.223, 5.921, 5.285], [11.979, 6.196, 10.21], [6.375, 4.744, 13.305], [0.34, 12.327, 1.983], [10.162, 2.948, 12.558], [0.329, 11.587, 6.666], [6.649, 11.421, 10.73], [12.076, 10.481, 0.75], [4.977, 14.31, 11.042], [1.224, 7.419, 9.343], [10.775, 2.08, 3.962], [2.345, 8.064, 12.927], [8.629, 11.205, 6.549], [3.105, 9.514, 3.781], [1.84, 1.408, 2.688]]}}, "run_times": ["melt and quench on a learned NEP in LAMMPS, and an anneal on PET-MAD-S 1.6, 6 runs (98 to 102 atoms): 662 to 705 s each on 4 vCPUs (Intel Xeon).", "r²SCAN+rVV10 relaxation in VASP, 6 runs (98 to 102 atoms): 417 to 1,875 s each on 16 vCPUs (AMD EPYC, Intel Xeon).", "r²SCAN response to a field in VASP, with no result: 59 s on 16 vCPUs (Intel Xeon).", "r²SCAN+rVV10 elastic constants in VASP, 6 runs (98 to 102 atoms): 742 to 1,023 s each on 16 vCPUs (AMD EPYC, Intel Xeon).", "HSE06 levels in VASP, 4 runs (98 to 102 atoms): 160 to 285 s each on 16 vCPUs (AMD EPYC, Intel Xeon).", "r²SCAN optical spectrum in VASP, 4 runs (98 to 102 atoms): 398 to 866 s each on 16 vCPUs (AMD EPYC, Intel Xeon).", "r²SCAN response to a field in VASP, 3 runs (98 to 102 atoms): 1,648 to 1,952 s each on 16 vCPUs (AMD EPYC, Intel Xeon).", "r²SCAN+rVV10 force constants in VASP, 3 runs (98 to 102 atoms): 415 to 756 s each on 16 vCPUs (AMD EPYC, Intel Xeon)."]}